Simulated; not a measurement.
{"formula": "Ca2Pt3Ga", "space_group": "R-3m", "property": "electric field gradients and quadrupole couplings", "method": {"name": "r²SCAN", "program": "dft", "known_error": "These runs use's own PAW data, which differ from the ground state's."}, "notes": ["The gradients are for atoms at rest. Vzz is the tensor's principal value of largest size. A coupling is the size of eQVzz/h, for the isotope's tabulated quadrupole moment Q (Stone, IAEA, INDC(NDS)-0833, 2021).", "Spin–orbit coupling is left out, which can move the gradients at and beside Pt. In our tests it moved some heavy elements' by next to nothing, and Bi's in Bi₂Se₃ by over half.", "We haven't compared a gradient at Pt with measurement, so the known error doesn't cover it."], "caution": "Some of these results are doubtful; see the notes after them.", "structure": {"cell": {"a": 5.58, "c": 12.347}, "sites": [["Ca", "6c", 0, 0, 0.375], ["Pt", "9d", 0.5, 0, 0.5], ["Ga", "3a", 0, 0, 0]], "relaxed_in": "r²SCAN", "starting_structure": "a calculated one from the Alexandria database"}, "values": {"sites": {"Ca": {"Vzz_1e21_V_per_m2": -0.13, "asymmetry": 0.0, "isotope": "43Ca", "quadrupole_coupling_size_MHz": 0.132, "highest_NQR_line_MHz": 0.028}, "Pt": {"Vzz_1e21_V_per_m2": -25.1, "asymmetry": 0.72, "Vzz_axis": "at 47° to its shortest bond (to Ga)"}, "Ga": {"Vzz_1e21_V_per_m2": -5.94, "asymmetry": 0.0, "isotope": "69Ga", "quadrupole_coupling_size_MHz": 24.6, "highest_NQR_line_MHz": 12.3}}}, "ground_state": {"method": "r²SCAN", "program": "dft", "energy_above_hull_meV_per_atom": 0, "magnetic_order": "none"}, "notes_on_the_results": {"notes": ["By Löwdin's projections in the DFT code, Pt's d orbitals hold 9.05 electrons, and dxy + dx²−y² − (dxz + dyz)/2 − dz² is +0.11, with z along the axis of Vzz. These counts move charge from anions to cations, so they compare only between sites with like neighbours, and to about 0.03 electron. A positive imbalance makes Vzz more positive, but uneven p orbitals, which aren't counted, often outweigh it.", "The gradient at Pt is what is left of large parts that cancel.", "At Ca and Ga, a coarser mesh of k-points may change the gradient by up to a quarter, or by 0.04 × 10²¹ V/m² where it is small."]}, "run_times": {"this_property": ["r²SCAN single point with electric field gradients (6 atoms, 16×16×16 k-mesh): 51 s on 4 vCPUs (Intel Xeon).", "r²SCAN single point with electric field gradients on a coarser k-mesh as a check (6 atoms, 12×12×12 k-mesh): 28 s on 4 vCPUs (Intel Xeon).", "r²SCAN single point (6 atoms, 784 k-points): 16 s on 4 vCPUs (AMD EPYC).", "Together these used 6.3 vCPU-minutes."]}}